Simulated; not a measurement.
{"property": "charge levels of a point defect", "host": "orthorhombic Si₂N₂O", "formula": "Si2N2O", "space_group": "Cmc2_1", "defect": "Al on a site of Si", "symbol": "Al_Si", "method": "The defects' values and the gaps are calculated by DFT, and not measured. The main ones are the hybrid HSE06's, with PBE0's and r²SCAN's beside them where those were obtained. The program is the DFT code, a plane-wave PAW code, at 420 eV, with one mean-value k-point in each supercell. In every functional the cell is held at r²SCAN's lattice, and the host's sites and the distances between them are r²SCAN's. At each charge r²SCAN relaxed many starts in the small cell (sites, bonds made or broken, spins and random moves), and the best of those in the main cell. HSE06 then relaxed the best few at the charges that might be stable, with further starts where a carrier might settle on one atom. PBE0, whose gap is wider, relaxed HSE06's lowest states again. Charged cells have Kumagai and Oba's correction (Phys. Rev. B 89, 195205), by our own code, with the static permittivity. Band edges are the perfect crystal's in the same functional, a hybrid's from a coarse mesh plus r²SCAN's change to a fine one, and they aren't shifted to the measured gap. As a check of the size, r²SCAN's lowest structures were relaxed again in the large cell. There is no spin–orbit coupling, dispersion term or vibrational energy. Each run's spin is collinear and fixed. Open shells with no net spin were tried only on dangling bonds in a covalent crystal, or where some moments had turned over by themselves. Holes on separate anions were mostly tried only with parallel spins, so their net spin is undecided.", "known_error": "Against 60 measured levels of pairs, most of them in Si and none a deep one in an oxide, this method's HSE06 missed by 0.09 eV on average and by at most 0.42, so close levels or spins may be in the wrong order, and 14 of the 60 came out metastable or at or beyond a band's edge. Against 18 measured binding energies HSE06 missed by 0.21 eV on average and by at most 0.74, nearly always binding too strongly. Other functionals' values weren't checked against measurements. Levels in wide-gap oxides and nitrides are probably less sure, since they move with the share of exact exchange. The large cell moved about 95% of r²SCAN's levels and bindings by 0.09 eV or less, though it tends to move a layered host's further. Searching 61 defects again, with three times the random moves, found a lower state in HSE06 for 5 of them, by 0.2 to 0.5 eV, and at 7 of 183 stable charges.", "definitions": "Each charge has the lowest sites, shape and spin that were found for it, so a level may join states on unlike sites. Levels are thermodynamic. Stable charges, structures and unlabelled values are HSE06's. A level at or just beyond an edge is of a localised state, and may lie inside the real gap, above all where HSE06's is too narrow. Another functional's values are for the same charges, from its own valence band, and may lie outside its own gap. They're left out where no such state was obtained in it, or its lowest isn't counted. A state isn't counted if a carrier has over 30% of its weight spread on the far half of the atoms, so shallow, hydrogen-like levels are missing, and such a donor or acceptor shows as charged across the gap. Nor is one in which the host breaks down at an extreme charge, by joining its anions with more holes than the parts bring or by further atoms leaving their sites, though most that have a milder charge's shape do count, as do most pairs with v_O at +2. Such states weren't searched in full. A state's energy is its cell's less the perfect cell's, with its electrons exchanged at the valence band's top and no reservoir for its atoms. Its nearest atoms are in Å from its middle. An atom's moment is the spin in its share of the cell, which can be a neighbour's dangling bond's. A small v is a vacancy.", "notes_with_values_in_HSE06_unless_they_name_another_method": [], "band_gap_eV": {"HSE06": 6.61, "PBE0": 7.36, "r2SCAN": 5.61}, "stable_charges_in_HSE06": [1, 0, -1], "charge_transition_levels": [{"transition": "(+1/0)", "above_valence_band_eV": {"HSE06": 0.05, "PBE0": 0.43}, "below_conduction_band_in_HSE06_eV": 6.55}, {"transition": "(0/-1)", "above_valence_band_eV": {"HSE06": 0.78, "PBE0": 1.16, "r2SCAN": 0.36, "r2SCAN_in_the_large_cell": 0.36}, "below_conduction_band_in_HSE06_eV": 5.83}], "states": [{"method": "HSE06", "charge": 2, "stable_for_fermi_levels_eV": null, "net_spin_μB": 3, "structure": "One Al lies on a 4-fold site of Si, with 1 O at 1.69 Å and 3 N at 1.78 to 1.90 Å. Its largest moments, in μB, are 0.76 on N, 0.76 on N and 0.69 on N.", "energy_eV": {"HSE06": 101.372}, "of_which_Kumagai_Oba_correction_eV": 0.937}, {"method": "HSE06", "charge": 1, "stable_for_fermi_levels_eV": [0.0, 0.05], "net_spin_μB": 2, "structure": "One Al lies on a 4-fold site of Si, with 1 O at 1.67 Å and 3 N at 1.79 to 1.90 Å. Its largest moments, in μB, are 0.76 on N and 0.76 on N.", "energy_eV": {"HSE06": 100.708}, "of_which_Kumagai_Oba_correction_eV": 0.236, "nearest_atoms": ["Al 0.00 0.00 0.00", "O -1.64 -0.26 0.19", "N 1.11 -1.17 0.77", "N 0.51 0.30 -1.79", "N 0.50 1.67 0.76"], "next_state_found": {"method": "HSE06", "higher_by_eV": {"HSE06": 0.12}, "net_spin_μB": 2, "structure": "One Al lies on a 4-fold site of Si, with 1 O at 1.68 Å and 3 N at 1.78 to 1.91 Å. Its largest moments, in μB, are 0.79 on N and 0.78 on N."}}, {"method": "HSE06", "charge": 0, "stable_for_fermi_levels_eV": [0.05, 0.78], "net_spin_μB": 1, "structure": "One Al lies on a 4-fold site of Si, with 1 O at 1.69 Å and 3 N at 1.81 to 1.93 Å. Its largest moments, in μB, are 0.78 on N.", "energy_eV": {"HSE06": 100.763}, "of_which_Kumagai_Oba_correction_eV": 0, "nearest_atoms": ["Al 0.00 0.00 0.00", "O 1.63 0.22 0.39", "N -0.43 -0.27 -1.73", "N -1.09 1.17 0.85", "N -0.51 -1.66 0.84"], "next_state_found": {"method": "HSE06", "higher_by_eV": {"HSE06": 0.04}, "net_spin_μB": 1, "structure": "One Al lies on a 4-fold site of Si, with 1 O at 1.70 Å and 3 N at 1.80 to 1.91 Å. Its largest moments, in μB, are 0.77 on N."}}, {"method": "HSE06", "charge": -1, "stable_for_fermi_levels_eV": [0.78, 6.61], "net_spin_μB": 0, "structure": "One Al lies on a 4-fold site of Si, with 1 O at 1.72 Å and 3 N at 1.83 to 1.84 Å.", "energy_eV": {"HSE06": 101.544}, "of_which_Kumagai_Oba_correction_eV": 0.277, "nearest_atoms": ["Al 0.00 0.00 0.00", "O 1.64 0.39 0.31", "N -0.40 -0.18 -1.77", "N -1.07 1.26 0.79", "N -0.40 -1.62 0.78"]}, {"method": "HSE06", "charge": -2, "stable_for_fermi_levels_eV": null, "net_spin_μB": 1, "structure": "One Al lies on a 4-fold site of Si, with 1 O at 1.76 Å and 3 N at 1.87 to 1.90 Å. Its largest moments, in μB, are 0.34 on Si, 0.14 on O and 0.13 on Al.", "energy_eV": {"HSE06": 109.245}, "of_which_Kumagai_Oba_correction_eV": 1.058}, {"method": "HSE06", "charge": -3, "stable_for_fermi_levels_eV": null, "net_spin_μB": 0, "structure": "One Al lies on a 4-fold site of Si, with 1 O at 1.72 Å and 3 N at 1.84 to 1.85 Å. Of the host's other atoms, these have drawn together: Si–Si from 2.94 to 2.25 Å. Of the host's other atoms, these have drawn apart: N–Si from 1.72 to 2.65 Å.", "energy_eV": {"HSE06": 115.866}, "of_which_Kumagai_Oba_correction_eV": 2.291}], "search": {"charges_tried": [-3, -2, -1, 0, 1, 2], "r2SCAN_relaxations_in_the_small_cell": 332, "r2SCAN_relaxations_in_the_main_cell": 24, "HSE06_relaxations": 21}, "host_crystal": {"lattice": "relaxed in r²SCAN", "primitive_cell_Å": ["0.0000 0.0000 4.8561", "4.4422 2.7507 0.0000", "-4.4422 2.7507 0.0000"], "atoms_Å": ["Si -2.8714 3.5795 4.8557", "Si 2.8714 1.9219 2.4276", "Si 2.8714 3.5795 4.8557", "Si -2.8714 1.9219 2.4276", "O 0.0000 1.1598 0.2482", "O 0.0000 4.3416 2.6763", "N -2.5025 3.4336 3.1812", "N 2.5025 2.0679 0.7531", "N 2.5025 3.4336 3.1812", "N -2.5025 2.0679 0.7531"], "static_permittivity_in_r2SCAN_xx_yy_zz": [5.3, 6.1, 6.4], "supercells": {"small": {"atoms": 80, "nearest_image_Å": 10.4}, "main": {"atoms": 160, "nearest_image_Å": 13.5, "matrix": [[-2, 2, 1], [-2, -2, -1], [0, -2, 1]], "k_point": [0.23, 0.27, -0.25]}, "large": {"atoms": 320, "nearest_image_Å": 17.2}}}, "run_times": ["search of many r²SCAN relaxations, four at a time, in the small cell, 6 runs (80 atoms): 553 to 1,691 s each on 16 vCPUs (AMD EPYC).", "r²SCAN relaxation, in the main cell, 25 runs: 28 to 225 s each on 8 vCPUs (AMD EPYC).", "HSE06 band edges, in the primitive cell (10 atoms): 25 s on 32 vCPUs (AMD EPYC).", "r²SCAN band edges, in the primitive cell, 2 runs (10 atoms): 5 to 22 s each on 32 vCPUs (AMD EPYC).", "HSE06 relaxation, in the main cell, 22 runs: 6 to 15 s each on one H100.", "r²SCAN relaxation, in the large cell, 4 runs: 4 to 8 s each on one H100.", "PBE0 relaxation, in the main cell, 5 runs: 5 to 13 s each on one H100.", "PBE0 band edges, in the primitive cell (10 atoms): 18 s on 32 vCPUs (AMD EPYC)."]}